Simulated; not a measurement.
{"film": "amorphous SiO₂", "gas": "N₂", "method": "Plane-wave PAW DFT in VASP 6.6.1, at Γ, in fixed periodic cells with one neutral molecule or atom of the gas. The learned potential PET-MAD-S 1.6, with D3, proposed the sites and paths, and chose the optimiser's steps. Any structure here was then relaxed on r²SCAN+rVV10's own forces, with a cutoff of 400 eV and VASP's standard PAW datasets for most non-metals. Those settings also gave the vibrations, and leave multiple bonds such as N₂'s about 1% too long. Energies are single points at those structures, with more accurate datasets and a cutoff of 600 eV, in r²SCAN+rVV10, rev-vdW-DF2, PBE0-D3(BJ) and r²SCAN. The last lacks long-range dispersion, and any of them may prefer another site or path than the first's. Spin is assumed to be absent. Energies have no zero-point or thermal term, unless they say so.", "cells": "The film is modelled by 6 periodic cells, with no surface, which were chosen from 12 for a low energy, a wide gap and few dangling bonds. First the learned potential PET-MAD-S 1.6 quenched them from the melt at a median of about 80 K/ps, with springs to keep hot anions from pairing. r²SCAN, in an earlier build of our DFT code, then aged each by keeping whichever of over 100 local disturbances lowered it, and r²SCAN+rVV10 relaxed it to zero stress. This case tried 5 of them, with their atoms relaxed again in VASP.", "check_against_measurements": "This case is in a set that passed. r²SCAN+rVV10's medians, with zero-point energy, were compared with measurements by marks that were set beforehand. For He, Ne, H₂, O₂, Ar and N₂ in plain, melt-quenched amorphous SiO₂ they're 0.07 eV from silica glass's heats of solution on average, and five bind too strongly. That passes the mark of 0.1 eV, but is 64% of their mean size, so it shows little more than that they're small. SiO₂ of ordinary density that was built by bond switching does the same.", "known_errors": "These are in r²SCAN+rVV10, with percentages of the values' mean size. A case's cells scatter by 0.12 eV (33%) on average, as a standard deviation, so a median of five is itself rough. In cells of 22 films, nearly all of light elements, eight k-points, relaxing at the final settings, or single points in a second code (our DFT code) each moved the value by at most 0.006 eV (under 2%) on average, as did eight copies of the cell with one molecule, in the learned potential. A harder search from another seed found a site more than 0.05 eV lower in 1 of 30 cells, by 0.38 eV (57% of that one).", "film_alone": {"atoms_in_a_cell": {"O": 72, "Si": 36}, "density_g_per_cm3": 2.27, "median_gap_at_Γ_eV": {"r²SCAN+rVV10": 6.23, "rev-vdW-DF2": 5.43, "PBE0-D3(BJ)": 8.24, "r²SCAN": 6.36}}, "definitions": "A cell's energy of solution is that of moving one molecule or atom from the vacuum to the lowest site found in that cell, and is negative where it binds. The gas has to stay whole, with no new covalent bond, though it may bind to a metal's ion, and H₂O, NH₃, HF and H₂ to any cation. The potential relaxed it from dozens of starts in each cell, and r²SCAN+rVV10 from the lowest few of those. A real film also has rare sites that cells so small lack, which could hold the first of a gas more tightly. The gas's vibrations are harmonic, with the film held. One whose force constant is negative or under 0.05 eV/Å² is listed as soft, and is raised to that wherever it's used. The film's strain energy is that of its atoms as they stand, with the gas taken away, minus the relaxed film's. Two of the film's atoms count as bonded up to 0.33 Å beyond their covalent radii's sum, but not a metal to a metal, Si or Ge, nor two cations that only share an edge. A bond is listed as broken or made only if their distance also changes by more than 0.5 Å.", "cells_with_a_value": 5, "free_gas_in_r²SCAN+rVV10": {"bonds_Å": [1.111], "wavenumbers_per_cm": [2500]}, "median_energy_of_solution_eV": {"r²SCAN+rVV10": -0.28, "rev-vdW-DF2": -0.24, "PBE0-D3(BJ)": -0.27, "r²SCAN": -0.07}, "methods_with_dispersion_agree": {"on_the_sign": true, "spread_eV": 0.04, "as_a_percent_of_r²SCAN+rVV10's": 14}, "r²SCAN+rVV10's_median_with_the_gas's_zero-point_energy_eV": -0.26, "by_cell": {"cell 1": {"energy_above_the_free_gas_eV": {"r²SCAN+rVV10": -0.28, "rev-vdW-DF2": -0.23, "PBE0-D3(BJ)": -0.27, "r²SCAN": -0.05}, "r²SCAN+rVV10": {"zero-point_energy_above_the_free_gas's_eV": 0.03, "gas's_wavenumbers_per_cm": [50, 80, 80, 100, 120, 2490], "gas's_bonds_Å": [1.112], "nearest_contacts_Å": "N···O 3.07, N···O 3.09, N···O 3.16, N···O 3.18, N···O 3.20, N···O 3.29", "gas's_Bader_charge": 0.0, "from_its_centre_to_the_untouched_film's_nearest_atom_Å": 3.1, "film's_largest_move_Å": "O 0.04", "film's_strain_energy_eV": 0.0, "film's_bonds_changed": "none", "gas's_atoms_from_its_centre_Å": "N -0.25 0.18 0.46; N 0.25 -0.18 -0.46", "film's_atoms_within_4_Å_of_that_centre": "O 2.03 2.32 -0.45; O -2.90 -0.29 -1.27; O 0.00 -2.49 2.01; O 1.92 1.83 2.05; O 0.04 -3.34 -0.47; O 2.21 -2.64 0.70; O -1.57 -2.24 -2.27; Si 0.80 -3.39 0.92; O 2.57 -0.73 2.54; O -2.66 -2.56 0.08; Si -2.87 -1.89 -1.38; O 1.40 1.73 -3.04; O -2.81 1.32 2.27; O -1.94 -1.00 3.19; Si 3.25 -1.64 1.39; Si 2.19 0.70 3.18; Si 2.43 2.94 1.00; O 3.92 -0.60 0.30; Si -0.52 -3.43 -1.97; Si 2.29 2.59 -2.01"}}, "cell 2": {"energy_above_the_free_gas_eV": {"r²SCAN+rVV10": -0.31, "rev-vdW-DF2": -0.31, "PBE0-D3(BJ)": -0.32, "r²SCAN": -0.1}, "r²SCAN+rVV10": {"zero-point_energy_above_the_free_gas's_eV": 0.02, "gas's_wavenumbers_per_cm": ["soft", 40, 50, 60, 80, 2490], "gas's_bonds_Å": [1.112], "nearest_contacts_Å": "N···O 3.27, N···O 3.31, N···O 3.39, N···O 3.41, N···O 3.45, N···O 3.45", "gas's_Bader_charge": 0.0, "from_its_centre_to_the_untouched_film's_nearest_atom_Å": 3.4, "film's_largest_move_Å": "O 0.02", "film's_strain_energy_eV": 0.0, "film's_bonds_changed": "none", "gas's_atoms_from_its_centre_Å": "N -0.31 -0.02 0.46; N 0.31 0.02 -0.46", "film's_atoms_within_4_Å_of_that_centre": "O 1.77 -2.47 1.52; O 2.71 2.13 0.23; O -1.76 3.14 -0.38; O -0.07 -1.14 -3.53; O 0.76 3.56 -1.08; O -0.45 -2.43 2.92; O 3.53 0.32 -1.56; O 2.36 -1.64 -2.69; Si 1.16 -2.29 3.01; Si 1.86 3.53 0.12"}}, "cell 3": {"energy_above_the_free_gas_eV": {"r²SCAN+rVV10": -0.32, "rev-vdW-DF2": -0.28, "PBE0-D3(BJ)": -0.32, "r²SCAN": -0.1}, "r²SCAN+rVV10": {"zero-point_energy_above_the_free_gas's_eV": 0.02, "gas's_wavenumbers_per_cm": ["soft", 60, 80, 80, 100, 2490], "gas's_bonds_Å": [1.112], "nearest_contacts_Å": "N···O 3.15, N···O 3.16, N···O 3.25, N···O 3.28, N···O 3.30, N···O 3.39", "gas's_Bader_charge": 0.0, "from_its_centre_to_the_untouched_film's_nearest_atom_Å": 3.22, "film's_largest_move_Å": "O 0.04", "film's_strain_energy_eV": 0.0, "film's_bonds_changed": "none", "gas's_atoms_from_its_centre_Å": "N -0.15 0.53 0.07; N 0.15 -0.53 -0.07", "film's_atoms_within_4_Å_of_that_centre": "O -1.24 0.80 -2.88; O 2.50 1.80 -1.09; O -1.85 -0.41 2.67; O 1.25 -0.72 3.02; O -3.36 0.65 0.83; Si -3.20 -0.62 1.82; O 2.82 -2.00 1.43; O -2.18 -1.77 -2.49; O 3.68 -0.49 -0.75; O -3.12 -1.99 0.99; O 0.60 -3.15 2.11; O 0.63 2.59 -2.78; Si 1.78 -2.20 2.65; Si -1.58 -0.65 -3.49"}}, "cell 4": {"energy_above_the_free_gas_eV": {"r²SCAN+rVV10": -0.25, "rev-vdW-DF2": -0.24, "PBE0-D3(BJ)": -0.26, "r²SCAN": -0.07}, "r²SCAN+rVV10": {"zero-point_energy_above_the_free_gas's_eV": 0.02, "gas's_wavenumbers_per_cm": ["soft", 30, 60, 70, 90, 2500], "gas's_bonds_Å": [1.112], "nearest_contacts_Å": "N···O 3.16, N···O 3.20, N···O 3.29, N···O 3.36, N···O 3.43, N···O 3.49", "gas's_Bader_charge": -0.01, "from_its_centre_to_the_untouched_film's_nearest_atom_Å": 3.2, "film's_largest_move_Å": "O 0.01", "film's_strain_energy_eV": 0.0, "film's_bonds_changed": "none", "gas's_atoms_from_its_centre_Å": "N -0.28 -0.34 0.34; N 0.28 0.34 -0.34", "film's_atoms_within_4_Å_of_that_centre": "O -3.01 0.93 -0.63; O 2.44 -1.89 1.00; O 0.82 -3.10 -1.07; O -0.57 1.50 3.13; O -2.10 0.27 -2.89; O -2.84 1.65 1.92; O 0.51 -3.44 1.57; Si 1.79 -2.70 2.24; O 1.54 -1.62 -3.27"}}, "cell 5": {"energy_above_the_free_gas_eV": {"r²SCAN+rVV10": -0.26, "rev-vdW-DF2": -0.2, "PBE0-D3(BJ)": -0.23, "r²SCAN": -0.02}, "r²SCAN+rVV10": {"zero-point_energy_above_the_free_gas's_eV": 0.03, "gas's_wavenumbers_per_cm": [50, 90, 110, 120, 130, 2490], "gas's_bonds_Å": [1.112], "nearest_contacts_Å": "N···O 2.97, N···O 3.04, N···O 3.04, N···O 3.05, N···O 3.09, N···O 3.17", "gas's_Bader_charge": -0.01, "from_its_centre_to_the_untouched_film's_nearest_atom_Å": 3.06, "film's_largest_move_Å": "O 0.08", "film's_strain_energy_eV": 0.01, "film's_bonds_changed": "none", "gas's_atoms_from_its_centre_Å": "N 0.41 0.37 0.10; N -0.41 -0.37 -0.10", "film's_atoms_within_4_Å_of_that_centre": "O 0.10 1.09 -2.88; O -1.59 -0.81 2.59; O 0.84 -0.28 3.04; O 1.03 -2.72 -1.39; O -2.38 1.12 -1.88; O 3.47 0.07 -0.66; O -1.07 3.22 -1.02; Si -2.48 2.43 -0.95; O -2.89 2.13 0.58; Si -1.47 1.05 -3.23; Si 2.19 0.62 2.91; O 3.15 -0.25 1.95; Si -0.34 -1.27 3.53; O 2.11 2.15 2.29; O 2.42 1.97 -2.22; Si 3.77 -0.88 0.60; O 3.17 -2.31 0.20; Si -2.88 -1.64 2.11"}}}, "run_times": ["r²SCAN+rVV10 relaxation and vibrations of the free gas, in VASP (2 atoms): 443 s on 16 vCPUs (Intel Xeon).", "single points in r²SCAN+rVV10, then rev-vdW-DF2, then r²SCAN, then PBE0-D3(BJ), in VASP, 16 runs (2 to 110 atoms): 156 to 1,670 s each on 16 vCPUs (AMD EPYC, Intel Xeon).", "r²SCAN+rVV10 relaxation of the film alone, in VASP, 8 runs (108 atoms): 171 to 775 s each on 16 vCPUs (AMD EPYC, Intel Xeon).", "the search for sites and paths with the learned potential PET-MAD-S 1.6, 5 runs (110 atoms): 1,961 to 4,436 s each on 16 vCPUs (AMD EPYC).", "r²SCAN+rVV10 relaxation of the gas at a site, in VASP, 17 runs (110 atoms): 194 to 911 s each on 16 vCPUs (AMD EPYC, Intel Xeon).", "r²SCAN+rVV10 search for the saddle at a top, in VASP, 12 runs (110 atoms): 510 to 1,091 s each on 16 vCPUs (AMD EPYC, Intel Xeon).", "r²SCAN+rVV10 relaxations from both sides of the highest top, in VASP, 5 runs (110 atoms): 1,402 to 2,598 s each on 16 vCPUs (AMD EPYC, Intel Xeon).", "single points in r²SCAN+rVV10, in VASP, 10 runs (108 atoms): 225 to 433 s each on 16 vCPUs (AMD EPYC, Intel Xeon).", "r²SCAN+rVV10 vibrations of the gas in the held film, in VASP, 10 runs (110 atoms): 635 to 1,174 s each on 16 vCPUs (AMD EPYC, Intel Xeon)."]}